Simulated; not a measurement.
{"formula": "AlF3", "space_group": "P4/nmm", "property": "point defect", "of": {"defect": "F vacancy", "site": ["F", "8j", 0.1212, 0.1212, 0.0909]}, "method": {"name": "HSE06 supercell at one k-point, with the atoms held where r²SCAN left them after a search in PBEsol, and corrected for its size", "program": "VASP 6.6.1, with our DFT code for the band gap and the permittivities, and pydefect 0.10.1 for the correction", "known_error": "Seven anion vacancies' levels were 0.5 eV from measured ones on average."}, "notes": ["The remaining notes are on the crystal's structure and ground state.", "A real form can lie above another if it is made at high pressure or temperature. DFT can also misrank two forms, as r²SCAN puts rutile above anatase, and hcp Co above bcc.", "The gap of a halide in r²SCAN is typically 25 to 35% too narrow, by our tests."], "caution": "Some of these results are doubtful; see the notes after them.", "structure": {"origin_choice": 2, "cell": {"a": 10.2, "c": 7.188}, "sites": [["Al", "2c", 0.25, 0.25, 0.0907], ["Al", "2c", 0.25, 0.25, 0.5876], ["Al", "4d", 0, 0, 0], ["Al", "8i", 0.25, 0.5864, 0.6715], ["F", "2c", 0.25, 0.25, 0.3378], ["F", "2c", 0.25, 0.25, 0.8412], ["F", "4f", 0.75, 0.25, 0.2448], ["F", "8h", 0.1267, 0.8733, 0.5], ["F", "8i", 0.25, 0.0764, 0.5887], ["F", "8j", 0.1212, 0.1212, 0.0909], ["F", "16k", 0.0516, 0.6225, 0.1629]], "relaxed_in": "r²SCAN", "starting_structure": "a measured one from the Crystallography Open Database"}, "values": {"host_band_gap_eV": 10.03, "stable_charges": [1, -1], "further_charges_may_be_stable": true, "transition_levels": [{"charges": "+1/-1", "above_valence_band_eV": 7.59, "below_conduction_band_eV": 2.43}]}, "ground_state": {"method": "r²SCAN", "program": "our DFT code", "energy_above_hull_meV_per_atom": 23, "magnetic_order": "none"}, "notes_on_the_results": {"notes": ["Charges from +1 to −1 were calculated, in a supercell of 128 atoms whose images lie 12.5 Å apart. There, at one mean-value k-point, away from Γ, VASP relaxed nine defect structures with PBEsol, and then, with r²SCAN, the best at each charge that the defect held. A relaxation stops, often at its first step in the second functional, once it is predicted to gain under 4 meV more in the first or 8 meV in the second, and that gain is counted. One that runs out of steps may have up to 50 meV left. The size correction (after Kumagai and Oba) uses a static permittivity of 4.4 to 4.8 by axis. Of three sites it is on the one that is lowest at a charge of +1, by 0.28 and 0.55 eV in PBEsol. Its other charges were started only there, and on another site its levels may differ. Of the seven sites that F has, only three were calculated.", "VASP then ran HSE06 on three of the defect's structures and on the perfect cell, with the atoms held. Those are the states that were stable in r²SCAN or might become so, and the hybrid hasn't tested any other charge. The valence-band top is the perfect cell's highest level, moved by r²SCAN's step from its k-point to the true top, and the gap of 10.0 eV is HSE06's by our DFT code.", "As the Fermi level rises through the gap, the defect's charge goes from +1 to −1. (+1/−1) lies 7.59 eV above the valence-band top and 2.43 eV below the conduction-band bottom. It takes more than one electron at once, but there the charge 0 lies 0.07 eV higher, so near that a negative U isn't shown.", "Counting from the valence-band top, the study from r²SCAN's energies, in the same gap, has (+1/0) at 7.55 eV; (0/−1) at 7.71 eV.", "At a charge of +1, its 2 nearest Al (at first 1.86 Å away) move about 0.35 Å outwards. At a charge of −1, its 2 nearest Al (at first 1.86 Å away) move by 0.2 to 0.7 Å inwards.", "HSE06 often makes so wide a gap too narrow, by a few tenths of an eV or, in the widest, by over 2 eV, so levels may lie further from one edge or both than is given, and one just inside the true gap may be missed.", "The remaining notes are on the crystal's structure and ground state.", "The crystal lies 23 meV per atom above another structure of this formula, a measured one (COD 1000467) in space group R-3c."]}, "run_times": {"this_property": ["Our DFT code, r²SCAN single point (64 atoms, 16 k-points): 34 s on 4 vCPUs (AMD EPYC).", "Our DFT code, HSE06 single point (64 atoms, 8 k-points): 1.8 min on 32 vCPUs (AMD EPYC).", "Our DFT code, r²SCAN single point with band energies (64 atoms, 36 k-points, bands at 4 k-points): 17 s on 16 vCPUs (AMD EPYC).", "Our DFT code, r²SCAN DFPT Γ-point phonons, permittivity and Born charges with their ground state (64 atoms, 16 k-points, further k-points of its own for the field's response): 3.8 min on 16 vCPUs (AMD EPYC).", "pydefect, finite-size charge corrections, 10 runs: 2 s each on 4 vCPUs (AMD EPYC), summing to 20 s.", "Its runs, timed or not, include those on the perfect crystal, and the semilocal search for the defect's structures."]}}